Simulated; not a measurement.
{"formula": "Ag2WO4", "space_group": "Pnnm", "property": "relaxed structure and ground state", "method": {"name": "vdW-DF-cx", "program": "VASP 6.6.1", "in_general": "The crystal is relaxed with density functional theory in VASP, a plane-wave PAW code, using vdW-DF-cx, a nonlocal van der Waals functional, with spin. DFT starts from a learned potential's guess (PET-MAD or PET-OMat) where that lies near the starting structure, and from the starting structure too where the guess goes far. A few collinear magnetic orders are tried wherever a moment survives, and the relaxation keeps the starting symmetry unless such an order lowers it. All this is at 0 K, for perfectly ordered crystals, without zero-point energy, spin–orbit coupling or a Hubbard U. VASP gives the energies, forces and stresses, and our own optimiser moves the atoms and the cell, with the stress corrected for the finite cutoff."}, "structure": {"cell": {"a": 5.753, "b": 11.063, "c": 11.749}, "sites": [["Ag", "2a", 0, 0, 0], ["Ag", "2c", 0, 0.5, 0], ["Ag", "4e", 0, 0, 0.3722], ["Ag", "8h", 0.038, 0.2362, 0.1803], ["W", "4f", 0, 0.5, 0.3485], ["W", "4g", 0.4382, 0.7537, 0], ["O", "4g", 0.1591, 0.6731, 0], ["O", "4g", 0.359, 0.0927, 0], ["O", "8h", 0.1022, 0.8099, 0.3809], ["O", "8h", 0.1897, 0.5801, 0.2542], ["O", "8h", 0.2158, 0.3743, 0.3855]], "relaxed_in": "vdW-DF-cx", "starting_structure": "a calculated one from the Materials Project", "before_relaxation": {"space_group": "Pnn2", "cell": {"a": 5.95, "b": 11.164, "c": 12.305}, "sites": [["Ag", "2a", 0, 0, 0], ["Ag", "2a", 0, 0, 0.3267], ["Ag", "2a", 0, 0, 0.6621], ["Ag", "2b", 0, 0.5, 0.3111], ["Ag", "4c", 0.0132, 0.2458, 0.1433], ["Ag", "4c", 0.0204, 0.2378, 0.4981], ["W", "2b", 0, 0.5, 0.6748], ["W", "2b", 0, 0.5, 0.964], ["W", "4c", 0.0359, 0.2494, 0.8216], ["O", "4c", 0.1276, 0.8109, 0.9366], ["O", "4c", 0.1354, 0.8114, 0.7086], ["O", "4c", 0.1497, 0.5872, 0.8205], ["O", "4c", 0.1858, 0.5795, 0.5821], ["O", "4c", 0.1921, 0.5751, 0.0567], ["O", "4c", 0.1985, 0.3666, 0.709], ["O", "4c", 0.2005, 0.3657, 0.9319], ["O", "4c", 0.2111, 0.6539, 0.3179]]}}, "values": {"volume_Å3_per_atom": 13.35, "density_g_per_cm3": 8.23, "formation_energy_eV_per_atom": -1.277, "band_gap_eV": 1.65, "least_direct_gap_eV": 1.71, "magnetic_order": "none"}, "notes_on_the_results": {"notes": ["Relaxed Ag₂WO₄: space group Pnnm, 56 atoms in the primitive cell, 13.35 Å³ per atom, 8.23 g/cm³", "The crystal began in space group Pnn2 with 56 atoms in the primitive cell, and ended within 0.03 Å of this higher symmetry.", "Neighbours: Ag1 and Ag4 have 6 O at 2.31 to 2.60 Å [more O from 3.03 Å]. Ag2 has 2 O at 2.12 Å (180° apart). Ag3 has 4 O (2 at 2.19 and 2 at 2.49 Å, the nearest two 175° apart) and 1 Ag at 3.00 Å [AgO₄, with angles of 83, 100, 107 and 175°]. W1 has 6 O (2 at 1.79, 2 at 1.91 and 2 at 2.21 Å) [WO₆ octahedron, uneven bonds, angles 73 to 104°]. W2 has 6 O (3 at 1.83 to 1.84 and 3 at 2.06 to 2.09 Å) [WO₆ octahedron, uneven bonds, angles 73 to 105°]. O1 has 1 W at 1.84 Å and 3 Ag (1 at 2.12 and 2 at 2.60 Å). O2 has 3 W (1 at 2.06 and 2 at 2.21 Å) and 1 Ag at 2.31 Å. O3 has 1 W at 1.83 Å and 3 Ag (1 at 2.19, 1 at 2.34 and 1 at 2.54 Å). O4 has 1 W at 1.79 Å and 3 Ag (1 at 2.46, 1 at 2.49 and 1 at 2.57 Å). O5 has 2 W at 1.91 and 2.09 Å (110° apart) and 2 Ag at 2.35 and 2.53 Å. The shortest Ag–W distance is 3.20 Å and W–W 3.27 Å.", "DFT ends in this structure from the starting structure. From a learned potential's guess it ends instead in another form, with space group Pnnm and 13.16 Å³ per atom, which is 16 meV per atom lower.", "Written out, that form is {\"group\": \"Pnnm\", \"cell\": {\"a\": 6.231, \"b\": 10.041, \"c\": 11.775}, \"sites\": [[\"Ag\", \"2a\", 0, 0, 0], [\"Ag\", \"2c\", 0, 0.5, 0], [\"Ag\", \"4e\", 0, 0, 0.2681], [\"Ag\", \"8h\", -0.0166, 0.2457, 0.1378], [\"W\", \"4f\", 0, 0.5, 0.3535], [\"W\", \"4g\", 0.5192, 0.7218, 0], [\"O\", \"4g\", 0.3077, 0.6005, 0], [\"O\", \"4g\", 0.3388, 0.0824, 0], [\"O\", \"8h\", 0.1917, 0.8251, 0.3828], [\"O\", \"8h\", 0.1873, 0.5752, 0.2572], [\"O\", \"8h\", 0.1591, 0.341, 0.3865]]}", "Neighbours in that form: Ag1 has 6 O (2 at 2.27 and 4 at 2.97 Å, the nearest two 180° apart) and 6 Ag (4 at 2.95 and 2 at 3.16 Å) [4 more O at 3.54 Å]. Ag2 has 6 O (2 at 2.17 and 4 at 2.95 Å, the nearest two 180° apart) and 4 Ag at 3.03 Å [4 more O at 3.33 Å]. Ag3 has 4 O (2 at 2.11 and 2 at 2.52 Å, the nearest two 164° apart) and 3 Ag (2 at 2.91 and 1 at 3.16 Å) [AgO₄, with angles of 84, 105, 115 and 164°]. Ag4 has 5 O (2 at 2.19 to 2.22, 1 at 2.52 and 2 at 2.88 to 2.94 Å, the nearest two 166° apart) and 3 Ag (1 at 2.91, 1 at 2.95 and 1 at 3.03 Å) [2 more O at 3.16 to 3.20 Å]. W1 has 6 O (2 at 1.79, 2 at 1.92 and 2 at 2.16 Å) [WO₆ octahedron, uneven bonds, angles 74 to 102°]. W2 has 6 O (3 at 1.79 to 1.81 and 3 at 2.11 to 2.16 Å) [WO₆ octahedron, uneven bonds, angles 72 to 105°]. O1 has 1 W at 1.79 Å and 3 Ag (1 at 2.17 and 2 at 2.88 Å). O2 has 3 W at 2.16 Å and 1 Ag at 2.27 Å. O3 and O4 have 1 W at 1.79 to 1.81 Å and 3 Ag (1 at 2.11 to 2.19, 1 at 2.52 and 1 at 2.94 to 2.95 Å). O5 has 2 W at 1.92 and 2.11 Å and 2 Ag at 2.22 and 2.97 Å. The shortest W–W distance is 3.29 Å and Ag–W 3.43 Å.", "What follows is of the first structure, and not of that form.", "Formation energy: −1.277 eV per atom, from fcc Ag (space group Fm-3m), bcc W (space group Im-3m) and O₂ molecules.", "Magnetism: no moments survive from a start with parallel spins.", "Band gap (vdW-DF-cx): 1.65 eV, indirect, from a point near k = (0.21, 0.06, 0.39) to a point near k = (0, 0.44, 0). The least direct gap is 1.71 eV, at a point near k = (0, 0.33, 0). Here k is in the reciprocal axes of the conventional cell."]}, "run_times": {"this_calculation": ["The learned potential PET-MAD, first guess at the structure, which DFT may not use (56 atoms): 23 s on 4 vCPUs (Intel Xeon).", "VASP, vdW-DF-cx single point, 4 runs (56 atoms, light settings): from 5.2 min (8 k-points) to 18 min (12 k-points, spin-polarised) on 32 vCPUs, summing to 50 min.", "The learned potential PET-OMat, finite-difference Hessian to precondition DFT's relaxation, 5 runs (56 atoms): 16 to 24 s each on 4 vCPUs, summing to 89 s.", "VASP, vdW-DF-cx relaxation, 5 runs (56 atoms): from 40 min (8 k-points, 3 steps) to 61 min (12 k-points, 10 steps) on 32 vCPUs, summing to 4.1 h.", "VASP, vdW-DF-cx single point with band energies (56 atoms, 12 k-points, bands at 90 k-points): 69 min on 32 vCPUs (AMD EPYC).", "Together these used 195 vCPU-hours."]}}